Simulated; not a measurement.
{"formula": "Ba4SrF10", "space_group": "I4/m", "property": "surface energy and band edges", "of": {"face": "(3 1 2)", "termination": "Ba4SrF10, with Ba4SrF10 at 2.16 Å beneath it as cut"}, "method": {"name": "r²SCAN on a slab, with HSE06 for the band edges that are marked so", "program": "dft", "known_error": "In our tests on ten faces, ionisation energies were on average 0.4 eV off in HSE06 and 0.8 in r²SCAN, and up to 1.1 and 1.7 too low (MgO), and seven faces' affinities 0.3 and 0.4 eV off on average, and up to 0.9 and 1.2; the surface energy is untested."}, "notes": ["The band edges are the crystal's own, and leave out the face's states in the gap.", "The cut breaks 12.1 Ba–F (2.66 to 2.68 Å) and 3.0 Sr–F (2.55 Å) bonds per nm², for the two new faces together.", "The slab is bare and stoichiometric. A learned potential (PET-OMat) chose its cut and starting positions, from which r²SCAN relaxed it, with its middle held. A reconstruction may have been missed.", "The remaining notes are on the crystal's structure and ground state.", "The gap of a halide in r²SCAN is typically 25 to 35% too narrow, by our tests."], "caution": "Some of these results are doubtful; see the notes after them.", "structure": {"cell": {"a": 9.664, "c": 6.119}, "sites": [["Ba", "8h", 0.2024, 0.3991, 0], ["Sr", "2a", 0, 0, 0], ["F", "4d", 0, 0.5, 0.25], ["F", "16i", 0.0967, 0.1931, 0.2406]], "relaxed_in": "r²SCAN", "starting_structure": "a calculated one from the Alexandria database", "slab": {"atoms": 120, "thickness_A": 17.3, "surface_cell": {"a": 7.49, "b": 17.82, "gamma": 82.0}}}, "values": {"surface_energy_J_per_m2": 0.52, "ionisation_energy_eV": 7.18, "electron_affinity_eV": -0.21, "ionisation_energy_hse06_eV": 8.2, "electron_affinity_hse06_eV": -0.55, "filled_surface_states_above_valence_top_eV": 0.47, "tensile_surface_stress_averaged_over_directions_N_per_m": 0.3, "outer_atoms_move_out_from_slab_middle_A": {"F": -0.07, "Ba": -0.11, "Sr": -0.29}}, "ground_state": {"method": "r²SCAN", "program": "dft", "energy_above_hull_meV_per_atom": 8, "magnetic_order": "none"}, "notes_on_the_results": {"notes": ["The slab's lowest empty level lies 0.6 eV below the crystal's conduction band. It isn't counted as a state of the face, since it is bound by under 0.7 eV, if at all, and so probably spreads into the vacuum.", "The gap is wider than any in our tests, so the band edges may be off by more than in those."]}, "run_times": {"this_property": ["The learned potential PET-OMat, first guess at the structure, which DFT may not use (15 atoms): 8 s on 4 vCPUs (AMD EPYC).", "The learned potential PET-OMat, screening and relaxations of candidate slabs, 4 runs: from 67 s (at most 128 atoms, 1 face) to 5.7 min (at most 128 atoms, 14 faces) on 16 vCPUs, summing to 12 min.", "r²SCAN relaxation in a fixed cell, 6 runs (cell with vacuum): from 29 s (45 atoms, 6 k-points, 6 steps) to 74 s (120 atoms, 3 k-points, 5 steps) on 16 vCPUs (AMD EPYC), summing to 4.5 min.", "r²SCAN single point, 9 runs (cell with vacuum): from 14 s (45 atoms, 4 k-points) to 57 s (120 atoms, 4 k-points) on 16 vCPUs (AMD EPYC), summing to 4.6 min.", "r²SCAN single point, 3 runs (15 atoms): from 14 s (48 k-points) to 24 s (72 k-points) on 4 vCPUs (AMD EPYC), summing to 54 s.", "r²SCAN single point with band energies, 3 runs (cell with vacuum): from 86 s (75 atoms, 6 k-points, bands at 17 k-points) to 3.4 min (120 atoms, 6 k-points, bands at 17 k-points) on 16 vCPUs (AMD EPYC), summing to 6.9 min.", "r²SCAN single point with band energies, 2 runs (15 atoms, bands at 1 k-point): 8 s (3×3×3 k-mesh) and 9 s (45 k-points) on 4 vCPUs (AMD EPYC).", "HSE06 single point with band energies (15 atoms, 3×3×3 k-mesh, bands at 4 k-points): 15 s on 16 vCPUs (AMD EPYC).", "HSE06 single point, 3 runs (cell with vacuum): from 73 s (45 atoms, 4 k-points) to 87 s (75 atoms, 2 k-points) on 16 vCPUs (AMD EPYC), summing to 4.0 min.", "Together these used 8.6 vCPU-hours.", "These runs were for 3 cuts of its faces together."]}}